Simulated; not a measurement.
{"formula": "Ag3BO3", "space_group": "R-3c", "property": "lattice thermal conductivity", "of": {"temperature_K": 600}, "method": {"name": "the phonons' Boltzmann equation with three-phonon, four-phonon and isotope scattering, and wave-like tunnelling between branches, on forces from r²SCAN", "program": "The DFT code, phono3py 4.13 and FourPhonon 1.3, with our own scripts for the force constants", "known_error": "In our tests near 300 K, some in PBEsol, crystals that were too anharmonic for this method or had imaginary modes came out at 0.3 to 4 times the measured value."}, "notes": ["Wavevectors q are in the reciprocal axes of the conventional cell.", "The remaining notes are on the crystal's structure and ground state.", "r²SCAN puts Cu's and Ag's filled d levels too high, so such a compound's gap is typically 0.8 to 1.5 eV too narrow, and can close."], "caution": "Some of these results are doubtful; see the notes after them.", "values": {"conductivity_W_per_m_K": null}, "structure": {"cell": {"a": 9.93, "c": 13.399}, "sites": [["Ag", "36f", 0.0025, 0.4945, 0.1232], ["B", "12c", 0, 0, 0.1252], ["O", "36f", 0.0093, 0.143, 0.1247]], "relaxed_in": "r²SCAN", "starting_structure": "a measured one from the Crystallography Open Database"}, "ground_state": {"method": "r²SCAN", "program": "dft", "energy_above_hull_meV_per_atom": 0, "magnetic_order": "none"}, "notes_on_the_results": {"notes": ["The conductivity isn't settled, since at 600 K the calculated widths of its phonons are on average 23.5% of their frequencies, counting none as over 100%, and we trust this perturbation theory only up to 8%. Without four-phonon scattering, whose calculated rates are unsure once they are so high, the mean width would be 9.3%. The fitted force constants give no imaginary phonon.", "The solution itself came to 0.85 W/(m K), as a mean over directions. That and the figures below may be far off, and count as no values. In our tests, crystals that were too anharmonic mostly came out at 0.4 to 0.9 times their measured conductivities, but CuI at 4 times. The force constants were fitted to the forces in 50 randomly displaced supercells, with Born charges found by perturbation theory with r²SCAN.", "By direction, the solution came to 1.02 W/(m K) in the plane of a and b, and 0.52 along c.", "The heat capacity is 2.73 MJ/(m³ K). In displacements as large as classical thermal motion's, the cubic forces are 24% of the harmonic ones. The strongest bonds set that figure, which says little of a loosely held atom. Over all the modes, most of which carry little heat, the phonons' widths are on average 23.5% of their frequencies, and would be 9.3% without four-phonon scattering. Four-phonon collisions make 53% of the scattering of those that carry the heat.", "Half of the heat is carried by phonons below 89 cm⁻¹, and nine tenths below 416, in a spectrum that reaches 1287 and whose widest gap runs from 944 to 1207. Half is carried by free paths of over 0.31 nm, in modes that hold 9.4% of the heat capacity. Half is carried by phonons that are faster than 1.5 km/s, and half by those that live longer than 0.26 ps. These medians follow whichever modes still carry the heat, so more scattering can raise them.", "By frequency, in steps of 100 cm⁻¹ from zero, the shares of the heat are 52, 16, 2, 17, 4, 0 and 6%, with 2% above 700. By branch, counted from the lowest at each wavevector, the first 6 carry 16, 12, 4, 4, 2 and 1%, and the other 78 together 62%.", "These are the 8 modes with the largest shares of the heat on this mesh of 225 wavevectors, each with its number of equivalent wavevectors, its frequency, speed and lifetime, and their joint share: branch 4 at q = (1/5, 0, 0), ×6, 34 cm⁻¹, 3.1 km/s, 0.92 ps, 2.2%; branch 1 at q = (1/5, 0, 0), ×6, 10 cm⁻¹, 1.5 km/s, 3.9 ps, 2.1%; branch 1 at q = (1/5, 1/5, 1/3), ×12, 18 cm⁻¹, 1.8 km/s, 1.4 ps, 1.8%; branch 2 at q = (1/5, 0, 0), ×6, 14 cm⁻¹, 2.1 km/s, 1.6 ps, 1.7%; branch 2 at q = (0, 1/5, 1/3), ×6, 12 cm⁻¹, 1.4 km/s, 3.8 ps, 1.7%; branch 1 at q = (0, 1/5, 1/3), ×6, 11 cm⁻¹, 1.1 km/s, 5.4 ps, 1.5%; branch 2 at q = (1/5, 1/5, 1/3), ×12, 26 cm⁻¹, 1.9 km/s, 1.00 ps, 1.4%; branch 1 at q = (1/5, 0, 1/3), ×6, 15 cm⁻¹, 1.6 km/s, 2.1 ps, 1.3%. The modes nearest Γ also stand for the longer waves that the mesh misses, so their shares, and those of the lowest frequencies, depend on the mesh. The four-phonon rates are sampled at random, so the lifetime and share of a mode that is scattered mostly that way can be far off.", "It would be 30% higher without four-phonon scattering, the same with one isotope of each element, and the same by relaxation times, which treat every collision as resisting the flow. Tunnelling between modes gives 77% of it, or 0.66 W/(m K), which is left out of the shares of the heat above. In grains of 100 nm, whose walls scatter every phonon, it is 0.85 W/(m K), or 100% as much. Of the heat in those grains, tunnelling aside, half is carried below 92 cm⁻¹ and nine tenths below 416, and the lowest three branches carry 31%. With the bulk crystal's tunnelling, the conductivity within such a grain is 1.02 W/(m K) along a, 1.02 along b and 0.52 along c. Tunnelling isn't calculated again for the mean values without four-phonon scattering, with one isotope of each element and in grains, but is held at 0.66 W/(m K).", "By the fitted force constants, the lowest optical mode at Γ is 34 cm⁻¹, with 81% of its kinetic energy on Ag and 15% on O; and the lowest mode of the waves that double the cell, at q = (0, 1/2, 1), is 20 cm⁻¹, with 80% of its kinetic energy on Ag and 17% on O. Under 40 cm⁻¹ the fit can be off by tens of cm⁻¹, and can hide a weak instability.", "At 600 K its phonons are strongly damped. Heat then also shifts their frequencies, which is left out, and can change the value by a third or more. The widths and the four-phonon share may be too high, and the conductivity too low, since the crystal has stiff bonds, with phonons up to 1287 cm⁻¹, and where such bonds swing, as in a molecular ion, this method can overstate four-phonon scattering.", "A separate calculation of its harmonic spectrum, by frozen waves, found no imaginary mode at its own wavevectors."]}, "run_times": {"this_property": ["Drawing of randomly displaced supercells: 3 s on 4 vCPUs (Intel Xeon).", "r²SCAN single point, 54 runs: from 18 s (84 atoms, 6 k-points) to 2.5 min (140 atoms, 12 k-points) on 16 vCPUs (AMD EPYC), summing to 37 min.", "r²SCAN DFPT permittivity and Born charges with their ground state (28 atoms, 80 k-points, further k-points of its own for the field's response): 1.7 min on 16 vCPUs (AMD EPYC).", "phono3py and FourPhonon, phonon Boltzmann transport with three-phonon scattering and randomly sampled four-phonon processes, after a fit of force constants to given forces (28 atoms, 225 three-phonon q-points): 3.6 min on 16 vCPUs (AMD EPYC).", "Together these used 11 vCPU-hours."]}}